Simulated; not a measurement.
{"formula": "Tl3Pu2TiSe6", "space_group": "C2/m", "property": "orbital make-up of the electronic states", "method": {"name": "r²SCAN+rVV10, with Löwdin's projections of the states", "program": "our DFT code", "known_error": "In our tests on 61 crystals, our DFT code and VASP agreed within 0.05 eV on a centre and 1 point on a share nine times in ten, but another choice of orbitals often changes a share by 10 to 60% of itself, and typically moves a centre by 0.1 eV, or by 0.3 for an early metal's d and 0.7 for a metal's p."}, "notes": ["Our DFT code projects the states on free atoms' orbitals, made orthogonal by Löwdin's method, and our own script averages over energy, so counts and shares are approximate.", "A shell's centre is the mean energy of the middle 80% of its filled states, over all its element's atoms, and its marks are the means around their 10% and 90% points. Its count includes its share of the bonds, so a formally empty shell has one too.", "Energies are from the valence-band top, and states are counted down to −12 eV, or −17 for Tl 6s, Tl 6p, Pu 6d, Ti 3d and Se 4p. A shell may have gaps between its marks, so its centre is a mean and needn't be a level. Weight in a distant band can pull a mark far out, and the centre too.", "In reality the 5f states of Pu are much changed by spin–orbit coupling and by correlation, which are left out, so their figures are only a rough guide.", "The shares of the highest filled and the lowest empty state are means over any states that are degenerate with them. Those within 0.3 eV can differ, since a flatter band nearby can outweigh that state.", "The rest of the states lies in shells that aren't named, such as most elements' outer s, or in no orbital, as between the atoms. Most metals' empty p shells aren't projected on, so their neighbours' counts and shares take in part of that weight.", "The d shell of Pu is wide enough to take in part of the neighbours' states, so its weight in the filled states can be too high.", "These states are calculated without spin–orbit coupling, which would split Se 4p and Tl 6p.", "The remaining notes are on the crystal's structure and ground state.", "A partly filled 5f shell has several states in r²SCAN, and a calculation can end in one that is up to 0.1 eV per atom above the lowest, with another gap and another ranking of the magnetic orders.", "r²SCAN puts the filled 5f levels of plutonium too high and the empty ones too low, so the real gap may be much wider than r²SCAN's. The ground state leaves out spin–orbit coupling, which may narrow or close its gap.", "r²SCAN+rVV10 can choose the wrong magnetic order, or give one to a crystal that really has none."], "caution": "The crystal's structure or ground state is in some doubt; see the notes after the results.", "structure": {"cell": {"a": 7.097, "b": 12.354, "c": 7.983, "beta": 107.57}, "sites": [["Tl", "2a", 0, 0, 0], ["Tl", "4g", 0, 0.326, 0], ["Pu", "4h", 0, 0.1646, 0.5], ["Ti", "2d", 0, 0.5, 0.5], ["Se", "4i", 0.2605, 0, 0.7105], ["Se", "8j", 0.2194, 0.3464, 0.6989]], "relaxed_in": "r²SCAN+rVV10", "starting_structure": "a calculated one from the Alexandria database"}, "values": {"filled_shells": {"Tl 6s": {"electrons_per_atom": 1.9, "centre_eV": -5.19, "lower_mark_eV": -6.7, "upper_mark_eV": -1.8}, "Tl 6p": {"electrons_per_atom": 0.9, "centre_eV": null, "lower_mark_eV": null, "upper_mark_eV": -2.1}, "Pu 6d": {"electrons_per_atom": 2.0, "centre_eV": null, "lower_mark_eV": null, "upper_mark_eV": -1.9}, "Pu 5f": {"electrons_per_atom": 5.4, "centre_eV": -0.84, "lower_mark_eV": -2.1, "upper_mark_eV": -0.3}, "Ti 3d": {"electrons_per_atom": 2.6, "centre_eV": -2.11, "lower_mark_eV": -5.2, "upper_mark_eV": -0.1}, "Se 4p": {"electrons_per_atom": 4.5, "centre_eV": -2.94, "lower_mark_eV": -4.7, "upper_mark_eV": -1.6}}, "shares_within_0.3_eV_of_the_valence_band_top_percent": {"Pu 5f": 65, "Ti 3d": 25, "Se 4p": 6, "Pu 6d": 1, "Tl 6p": 1, "Tl 6s": 1, "the rest": 1}, "shares_within_0.3_eV_of_the_conduction_band_bottom_percent": {"Pu 5f": 56, "Ti 3d": 28, "Se 4p": 7, "Tl 6p": 4, "Pu 6d": 3, "the rest": 2}, "shares_of_the_highest_filled_state_percent": {"Ti 3d": 57, "Pu 5f": 28, "Se 4p": 9, "Tl 6p": 2, "Tl 6s": 2, "Pu 6d": 1, "the rest": 1}, "shares_of_the_lowest_empty_state_percent": {"Pu 5f": 83, "Ti 3d": 6, "Pu 6d": 5, "Tl 6p": 3, "Se 4p": 2, "the rest": 1}}, "ground_state": {"method": "r²SCAN+rVV10", "program": "our DFT code", "energy_above_hull_meV_per_atom": 30, "magnetic_order": "antiferromagnetic"}, "notes_on_the_results": {"notes": ["Part of Tl 6p lies far down, among the s bands, which pull its lower mark down to −13.1 eV, and can pull its centre too, which comes out at −4.93 eV, so neither is given as a value.", "Part of Pu 6d lies far down, among the s bands, which pull its lower mark down to −13.2 eV, and can pull its centre too, which comes out at −4.99 eV, so neither is given as a value.", "The remaining notes are on the crystal's structure and ground state.", "The ground state's moments on plutonium are the spins alone, without the orbital moments that spin–orbit coupling brings. The real moments on plutonium, and their order, may be quite different, or they may vanish.", "In its magnetic order, a distortion strains the crystal by up to 0.9% and shifts atoms by up to 0.02 Å, which is averaged out in the structure that is given.", "A further run with spin–orbit coupling ended with markedly other moments than the ground state's, which may or may not be the coupling's doing."]}, "run_times": {"this_property": ["Our DFT code, r²SCAN+rVV10 single point with density of states (24 atoms, 48 k-points, 320-point k-mesh for the density of states, spin-polarised): 12 min on 16 vCPUs (Intel Xeon)."]}}